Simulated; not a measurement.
{"formula": "LaAuZnAl2", "space_group": "I-4m2", "property": "Bader charges", "method": {"name": "r²SCAN, with Bader's analysis of the density", "program": "our DFT code", "known_error": "In our tests on over 100 crystals, our DFT code's and VASP's mean charges of an element differed by 0.01 e in the median, and by about 0.3 e at most, in perchlorates, where our DFT code's match a calculation with all the electrons."}, "notes": ["A Bader charge is not an oxidation state: in a salt it's usually smaller, and in an alloy it also counts how the atoms share the space.", "Our own script averages the atoms' charges, and gives any maximum of the density on a bond between two like atoms of a non-metal or metalloid to those atoms.", "Electrons between the atoms, as in an electride, count as an atom's unless the density has a maximum there.", "The values leave out spin–orbit coupling."], "structure": {"cell": {"a": 4.414, "c": 10.557}, "sites": [["La", "2a", 0, 0, 0], ["Au", "2c", 0, 0.5, 0.25], ["Zn", "2d", 0, 0.5, 0.75], ["Al", "4e", 0, 0, 0.3767]], "relaxed_in": "r²SCAN", "starting_structure": "a calculated one from the Alexandria database"}, "values": {"mean_charges_e": {"La": 1.5, "Au": -2.17, "Zn": -0.75, "Al": 0.71}, "mean_basin_volumes_Å3": {"La": 23.0, "Au": 30.4, "Zn": 20.5, "Al": 14.5}}, "ground_state": {"method": "r²SCAN", "program": "our DFT code", "energy_above_hull_meV_per_atom": 64, "magnetic_order": "none"}, "run_times": {"this_property": ["Our DFT code, r²SCAN single point with Bader charges (5 atoms, 864 k-points): 21 s on 4 vCPUs (AMD EPYC)."]}}